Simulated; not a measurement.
{"formula": "SrCoRuO6", "space_group": "P312", "property": "electronic permittivity and Born charges", "method": {"name": "HSE06 perturbation theory, with the ions held, on the structure from r²SCAN+U (U = 2.3 eV on Co), in its magnetic order", "program": "dft", "known_error": "In our tests of HSE06 on 15 magnetic insulators, beside four in which it gave no value or didn't finish, the electronic permittivity was typically 6% from the measured one, and no crystal's mean error was much over 10%, except in two compounds of Eu, whose values were 20 and 51% too high, but no tested crystal had a moment on a 4d or 5d metal."}, "notes": ["The indices and the reflectance, at normal incidence, hold well below the gap and above the vibrations, and the polarisability is by Clausius and Mossotti's relation. A single permittivity is a mean over directions, and the single index and the reflectance follow from the mean electronic permittivity. The principal indices are listed lowest first, and the birefringence is their spread.", "Tensors have x along a and y in the plane of a and b, and a Born tensor is that of the atom at its site's listed position, with a row for each direction of the field.", "The structure's stability wasn't tested in HSE06.", "The remaining notes are on the crystal's structure and ground state.", "r²SCAN+U can choose the wrong magnetic order, or give one to a crystal that really has none."], "caution": "Some of these results are doubtful; see the notes after them.", "structure": {"cell": {"a": 5.022, "c": 5.294}, "sites": [["Sr", "1a", 0, 0, 0], ["Co", "1d", "1/3", "2/3", 0.5], ["Ru", "1f", "2/3", "1/3", 0.5], ["O", "6l", 0.0028, 0.3909, 0.698]], "relaxed_in": "r²SCAN+U (U = 2.3 eV on Co)", "starting_structure": "a calculated one from the Alexandria database"}, "values": {"electronic_permittivity": 7.53, "refractive_index": 2.74, "principal_refractive_indices": [1.974, 3.059, 3.059], "birefringence": 1.085, "reflectance_below_the_gap": 0.217, "electronic_polarisability_Å3_per_formula_unit": 18.9, "electronic_permittivity_tensor": [[9.35, 0, 0], [0, 9.35, 0], [0, 0, 3.9]], "born_charges_e": [{"site": "Sr", "mean": 2.88, "tensor": [[2.45, 0, 0], [0, 2.45, 0], [0, 0, 3.75]]}, {"site": "Co", "mean": 1.6, "tensor": [[1.96, 0, 0], [0, 1.96, 0], [0, 0, 0.89]]}, {"site": "Ru", "mean": 5.64, "tensor": [[6.53, 0, 0], [0, 6.53, 0], [0, 0, 3.87]]}, {"site": "O", "mean": -1.69, "tensor": [[-2.59, -0.08, -1.45], [-1.18, -1.06, -0.35], [-0.6, 0.27, -1.42]]}]}, "ground_state": {"method": "r²SCAN+U", "program": "dft", "energy_above_hull_meV_per_atom": 50, "magnetic_order": "antiferromagnetic"}, "notes_on_the_results": {"notes": ["Where the gap without exact exchange is narrow or closed, as it is here, HSE06's electronic permittivity can be far off.", "The remaining notes are on the crystal's structure and ground state.", "The crystal has moments on Ru, which has no U, and in our tests on such compounds the gap in r²SCAN+U was typically a third of HSE06's.", "The ground state leaves out spin–orbit coupling, which is strong on Ru, and can change or remove the moments, and with them the order and any gap."]}, "run_times": {"this_property": ["HSE06 single point (18 atoms, 48 k-points, spin-polarised): 4.0 min on 16 vCPUs (Intel Xeon).", "HSE06 DFPT permittivity and Born charges with their ground state (18 atoms, 48 k-points, further k-points of its own for the field's response, spin-polarised): 4.5 min on 32 vCPUs (AMD EPYC).", "Together these used 3.5 vCPU-hours."]}}